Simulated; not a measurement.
{"formula": "HfZrZn2Al", "space_group": "Amm2", "property": "plasma frequency and Fermi velocity", "method": {"name": "r²SCAN", "program": "The DFT code and BoltzTraP2 26.3.1", "known_error": "In our tests on 28 metals, its plasma frequencies missed the measured ones by 13% in the median and were mostly too high, most of all in the magnets Fe and FeSn, at 1.7 and 2.6 times the measured."}, "notes": ["BoltzTraP2 interpolated the bands from 2518 irreducible k-points. The sums over the Fermi surface are at 300 K, without spin–orbit coupling. The plasma frequency is Drude's, unscreened. All electrons are taken to have one mean free path λ, which isn't calculated. Correlations that make electrons heavier are left out."], "values": {"plasma_frequency_eV": 3.26, "rms_fermi_velocity_1e5_m_per_s": 4.17, "resistivity_times_mean_free_path_1e-16_ohm_m2": 20.6, "lowest_plasma_frequency_eV": 2.74, "highest_plasma_frequency_eV": 4.04, "resistivity_times_mean_free_path_along_best_axis_1e-16_ohm_m2": 13.7, "resistivity_times_mean_free_path_along_worst_axis_1e-16_ohm_m2": 29.3}, "structure": {"cell": {"a": 3.122, "b": 4.243, "c": 13.227}, "sites": [["Hf", "2a", 0, 0, 0], ["Zr", "2a", 0, 0, 0.2336], ["Zn", "2b", 0.5, 0, 0.4185], ["Zn", "2b", 0.5, 0, 0.8179], ["Al", "2b", 0.5, 0, 0.6161]], "relaxed_in": "r²SCAN", "starting_structure": "a calculated one from the Open Quantum Materials Database"}, "ground_state": {"method": "r²SCAN", "program": "dft", "energy_above_hull_meV_per_atom": 36, "magnetic_order": "none"}, "notes_on_the_results": {"notes": ["The plasma frequency is 4.04 eV along a, 2.85 along b and 2.74 along c, with a root mean square of 3.26. On their own k-mesh, these sums have 0.41 states per eV and atom at the Fermi level.", "The resistivity times λ is 13.7 × 10⁻¹⁶ Ω m² along a, 25.8 along b and 29.3 along c, with a harmonic mean of 20.6."]}, "run_times": {"this_property": ["r²SCAN single point with band energies, 5 runs (5 atoms, 486 k-points): from 18 s (bands at 152 k-points) to 33 s (bands at 320 k-points) on 4 vCPUs (AMD EPYC), summing to 2.1 min.", "r²SCAN single point with band energies, 2 runs (5 atoms, 486 k-points): 11 s (bands at 946 k-points) and 29 s (bands at 2,518 k-points) on 16 vCPUs (AMD EPYC).", "BoltzTraP2, band interpolation and Boltzmann transport, 4 runs (5 atoms, 5 bands): from 5 s (152 irreducible k-points) to 38 s (2,518 irreducible k-points) on 4 vCPUs (AMD EPYC), summing to 57 s.", "Together these used 23 vCPU-minutes."]}}